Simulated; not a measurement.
{"formula": "Li6TcO6", "space_group": "P-1", "property": "relaxed structure and formation energy", "method": {"name": "r²SCAN", "program": "dft", "known_error": "On oxides and halides in our tests, it missed measured formation enthalpies by 0.07 eV per atom and volumes by 1% on average. Its competing phases and elements may have used any of our builds. Put on one zero, their energies agreed within 0.13 meV per atom in nine of ten, but about one magnetic run in fifty ended in another state."}, "notes": ["A learned potential took the relaxation's first steps, and DFT finished it. No distortion of lower symmetry was looked for, except any that an order of spins or orbitals brings, so the crystal may be unstable against one.", "The hull is built from a list of measured and predicted phases of these elements, in the same method. Most of those were relaxed by a learned potential and then loosely by DFT, which in a few left the potential's cell as it was.", "In our tests the cohesive energies of 22 transition metals missed by 0.4 eV per atom on average, and a compound carries its elements' errors in proportion.", "The density takes Tc's mass number as 98.", "A label such as Li1 counts that element's sites, in the structure's order.", "The formation energy is relative to bcc Li, hcp Tc and O₂ molecules.", "Our list of phases has no other structure of this formula, so none was compared.", "Technetium has no stable isotope, so this crystal is radioactive.", "Without a U, r²SCAN can turn an insulating oxide or halide with moments into a metal.", "r²SCAN can give a metal moments that are too large, or that the real one lacks, and can choose the wrong order."], "caution": "Some of these results are doubtful; see the notes after them.", "structure": {"cell": {"a": 5.467, "b": 5.553, "c": 5.546, "alpha": 62.17, "beta": 62.76, "gamma": 60.82}, "sites": [["Li", "2i", 0.0752, 0.7199, 0.504], ["Li", "2i", 0.2698, 0.4924, 0.9158], ["Li", "2i", 0.4978, 0.0899, 0.7047], ["Tc", "1a", 0, 0, 0], ["O", "2i", 0.0898, 0.3558, 0.791], ["O", "2i", 0.2091, 0.8937, 0.6521], ["O", "2i", 0.3492, 0.807, 0.0993]], "relaxed_in": "r²SCAN", "before_relaxation": {"source": "a calculated one from the Open Quantum Materials Database", "space_group": "P-1", "cell": {"a": 5.47, "b": 5.516, "c": 5.565, "alpha": 61.66, "beta": 63.8, "gamma": 61.18}, "sites": [["Li", "2i", 0.0833, 0.7248, 0.5026], ["Li", "2i", 0.2766, 0.4895, 0.9186], ["Li", "2i", 0.4931, 0.0821, 0.7062], ["Tc", "1a", 0, 0, 0], ["O", "2i", 0.0828, 0.3623, 0.7962], ["O", "2i", 0.2175, 0.8977, 0.6517], ["O", "2i", 0.3519, 0.8029, 0.1115]]}}, "values": {"formation_energy_eV_per_atom": -1.935, "energy_above_hull_meV_per_atom": 60, "cohesive_energy_eV_per_atom": 4.46, "band_gap_eV": 0.0, "states_at_fermi_level_per_eV_per_atom": 0.1, "unenhanced_sommerfeld_coefficient_mJ_per_K2_per_mol_of_atoms": 0.23, "density_g_per_cm3": 3.15, "volume_Å3_per_atom": 9.55, "magnetic_order": "ferromagnetic", "kind_of_order_is_decided_in_this_method": false, "net_moment_μB_per_formula_unit": 1.0, "dimensions_of_bonding": 3, "is_polar": false, "nearest_neighbours_Å": {"Tc–O": 1.87, "Li–O": 1.89}, "neighbours": {"Li1 and Li3": "5 O (4 at 1.89 to 2.08 and 1 at 2.46 to 2.48 Å)", "Li2": "5 O (4 at 1.92 to 1.99 and 1 at 2.66 Å), 3 Li (1 at 2.48, 1 at 2.51 and 1 at 2.62 Å) and 1 Tc at 2.62 Å", "Tc": "6 O (2 at 1.87 and 4 at 1.94 Å) [TcO₆ octahedron]", "O1 and O2": "5 Li (4 at 1.89 to 2.03 and 1 at 2.46 to 2.48 Å) and 1 Tc at 1.94 Å", "O3": "1 Tc at 1.87 Å and 5 Li (4 at 1.92 to 2.08 and 1 at 2.66 Å)"}, "shortest_distances_of_other_pairs_Å": {"Li–Tc": 2.6}, "lowest_mixture_of_other_formulas": [{"formula": "Li5TcO6", "space_group": "C2/m", "share_of_atoms": 0.462, "formation_energy_eV_per_atom": -1.986, "structure_is_by_analogy": true}, {"formula": "Li3TcO4", "space_group": "Pmmn", "share_of_atoms": 0.308, "formation_energy_eV_per_atom": -2.018, "structure_is_from": "OQMD"}, {"formula": "Li2O", "space_group": "Fm-3m", "share_of_atoms": 0.231, "formation_energy_eV_per_atom": -1.982, "structure_is_from": "the Materials Project"}], "energy_above_that_mixture_meV_per_atom": 60}, "notes_on_the_results": {"notes": ["The states at the Fermi level are averaged over about 0.1 eV. Its bands overlap so little that this average may be what gives it most of them, so they and the Sommerfeld coefficient are only rough.", "Through its 5 O, each Li shares a face with 1 Tc, edges with 6 Li, and corners with 8 Li (Li–O–Li 93 to 163°) and 2 Tc. Through its 6 O, Tc shares faces with 6 Li, and corners with 12 Li.", "The magnetic order is undecided, since the lowest states are too close to rank with confidence.", "The gap depends on the order: in r²SCAN and on the same k-points, another state, with opposed spins and no net moment, has a gap of 0.30 eV.", "Any gap is under 0.05 eV, as the valence and conduction bands touch or nearly do."]}, "run_times": {"relaxation_and_ground_state": ["The learned potential PET-MAD, first guess at the structure, which DFT may not use (13 atoms): 9 s on 4 vCPUs (AMD EPYC).", "r²SCAN single point (13 atoms, 80 k-points, spin-polarised): 15 s on 4 vCPUs (Intel Xeon).", "r²SCAN single point, 16 runs: from 8 s (13 atoms, 6×6×6 k-mesh, light settings) to 2.9 min (52 atoms, 252 k-points, spin-polarised) on 16 vCPUs (Intel Xeon), summing to 7.2 min.", "r²SCAN relaxation, 5 runs (spin-polarised): from 35 s (13 atoms, 9×9×9 k-mesh, 2 steps) to 94 s (52 atoms, 48 k-points, 7 steps) on 16 vCPUs, summing to 4.8 min.", "r²SCAN single point with band energies, 3 runs (13 atoms, 1,008 k-points, spin-polarised): from 42 s (bands at 40 k-points) to 68 s (bands at 870 k-points) on 16 vCPUs (Intel Xeon), summing to 2.6 min.", "Together these used 3.9 vCPU-hours."]}}